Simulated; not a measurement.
{"formula": "BiGaCrO5", "space_group": "C2/c", "property": "phonon spectrum", "method": {"name": "harmonic phonons by finite displacements in r²SCAN+U", "program": "Our DFT code for the forces and phonopy 4.13 for the interpolation, with our own scripts for the force constants and sums", "known_error": "In our tests of r²SCAN, 11 of 136 crystals with a measured structure had an imaginary mode, and in 7 crystals whose lowest mode was at 20i to 73i cm⁻¹, VASP's lay within 9 cm⁻¹ of it."}, "notes": ["The force constants are from frozen waves at 6 distinct wavevectors, on a superlattice that is at least 11 Å across.", "The electrons are smeared by 0.15 eV, which weakens any anomaly that comes from the Fermi surface.", "The zone's boundary is listed only where a wave doubles the cell.", "r²SCAN can invent an imaginary mode in a magnetic metal: in our test it gave a stable ferromagnet (hcp Co) a large one, in two programs.", "The k-points can move a metal's low modes far: in our tests a denser mesh raised one by half in one metal, and made a large imaginary one real in another.", "The dispersion's lines are in the reciprocal axes of the conventional cell, and run from Γ up to the wave that doubles the primitive cell. A point with * is interpolated, which is least sure for the lowest branches, and can make a real mode imaginary.", "A negative frequency is an imaginary one.", "Wavevectors q are in the reciprocal axes of the conventional cell. After ≡ comes the shortest equivalent one.", "The vibrations are calculated without spin–orbit coupling, which can shift them with such heavy atoms.", "The remaining notes are on the crystal's structure and ground state.", "r²SCAN+U can choose the wrong magnetic order, or give one to a crystal that really has none."], "caution": "Some of these results are doubtful; see the notes after them.", "structure": {"cell": {"a": 6.667, "b": 8.931, "c": 7.068, "beta": 113.49}, "sites": [["Bi", "4e", 0, 0.3291, 0.25], ["Ga", "4e", 0, 0.6826, 0.25], ["Cr", "4a", 0, 0, 0], ["O", "4e", 0, 0.0615, 0.25], ["O", "8f", 0.1028, 0.2049, 0.5923], ["O", "8f", 0.193, 0.4512, 0.9254]], "relaxed_in": "r²SCAN+U (U = 1 eV on Cr)", "starting_structure": "a calculated one from the Alexandria database"}, "values": {"has_imaginary_modes": true, "most_imaginary_frequency_cm-1": -214, "most_imaginary_at": "q = (1, 0, 0) ≡ (0, 1, 0)", "highest_frequency_cm-1": 761, "optical_frequencies_at_gamma_cm-1": [-170, -35, 42, 61, 79, 79, 89, 104, 143, 161, 188, 194, 209, 209, 212, 221, 242, 272, 311, 315, 316, 328, 328, 346, 347, 352, 355, 360, 384, 386, 405, 418, 428, 431, 459, 473, 555, 624, 643, 654, 678, 697, 698, 745, 759], "frequencies_at_zone_boundary_cm-1": {"q = (1, 0, 0) ≡ (0, 1, 0)": [-214, -17, 43, 44, 48, 80, 87, 92, 125, 156, 173, 184, 190, 194, 198, 215, 216, 221, 235, 249, 251, 261, 283, 287, 305, 311, 313, 325, 352, 359, 371, 399, 407, 412, 426, 439, 442, 443, 526, 545, 649, 661, 680, 681, 684, 692, 736, 742], "q = (1/2, 1/2, 0)": [-158, 18, 37, 46, 61, 73, 90, 107, 114, 140, 146, 163, 172, 173, 189, 212, 212, 216, 224, 231, 262, 271, 289, 295, 302, 308, 330, 342, 374, 381, 382, 394, 395, 406, 410, 426, 440, 460, 513, 554, 634, 653, 673, 684, 686, 688, 745, 753], "q = (1/2, 1/2, 1/2)": [-24, 37, 43, 69, 84, 92, 104, 123, 125, 145, 147, 168, 186, 190, 197, 212, 215, 244, 247, 262, 266, 286, 302, 320, 331, 340, 348, 362, 376, 379, 383, 390, 404, 409, 416, 431, 463, 495, 544, 544, 640, 650, 678, 683, 686, 693, 743, 749], "q = (0, 0, 1/2)": [-8, -8, 63, 63, 73, 73, 88, 88, 141, 141, 144, 144, 201, 201, 206, 206, 225, 225, 251, 251, 286, 286, 332, 332, 336, 336, 351, 351, 376, 376, 386, 386, 394, 394, 422, 422, 463, 463, 544, 544, 632, 632, 670, 670, 690, 690, 756, 756], "q = (1, 0, 1/2) ≡ (0, 1, 1/2)": [37, 37, 58, 58, 92, 92, 142, 142, 164, 164, 186, 186, 199, 199, 207, 207, 233, 233, 240, 240, 275, 275, 298, 298, 310, 310, 361, 361, 374, 374, 388, 388, 398, 398, 433, 433, 488, 488, 544, 544, 654, 654, 674, 674, 696, 696, 737, 737]}, "dispersion_cm-1": {"(ζ, 0, 0)": {"ζ = 0": [-170, -35, 0, 0, 0, 42, 61, 79, 79, 89, 104, 143, 161, 188, 194, 209, 209, 212, 221, 242, 272, 311, 315, 316, 328, 328, 346, 347, 352, 355, 360, 384, 386, 405, 418, 428, 431, 459, 473, 555, 624, 643, 654, 678, 697, 698, 745, 759], "ζ = 1/2*": [-165, 43, 49, 55, 61, 71, 81, 111, 115, 142, 143, 162, 177, 185, 189, 200, 202, 214, 232, 249, 280, 280, 284, 289, 308, 308, 321, 331, 335, 379, 387, 392, 398, 401, 418, 420, 444, 478, 515, 555, 637, 658, 668, 671, 688, 697, 748, 749], "ζ = 1": [-214, -17, 43, 44, 48, 80, 87, 92, 125, 156, 173, 184, 190, 194, 198, 215, 216, 221, 235, 249, 251, 261, 283, 287, 305, 311, 313, 325, 352, 359, 371, 399, 407, 412, 426, 439, 442, 443, 526, 545, 649, 661, 680, 681, 684, 692, 736, 742]}, "(0, ζ, 0)": {"ζ = 0": [-170, -35, 0, 0, 0, 42, 61, 79, 79, 89, 104, 143, 161, 188, 194, 209, 209, 212, 221, 242, 272, 311, 315, 316, 328, 328, 346, 347, 352, 355, 360, 384, 386, 405, 418, 428, 431, 459, 473, 555, 624, 643, 654, 678, 697, 698, 745, 759], "ζ = 1/2*": [-194, -66, -23, 50, 62, 70, 72, 84, 115, 137, 143, 165, 186, 186, 198, 201, 215, 224, 231, 235, 263, 264, 290, 296, 325, 325, 332, 349, 355, 362, 380, 396, 397, 403, 420, 433, 437, 446, 488, 551, 634, 650, 671, 679, 690, 694, 739, 754], "ζ = 1": [-214, -17, 43, 44, 48, 80, 87, 92, 125, 156, 173, 184, 190, 194, 198, 215, 216, 221, 235, 249, 251, 261, 283, 287, 305, 311, 313, 325, 352, 359, 371, 399, 407, 412, 426, 439, 442, 443, 526, 545, 649, 661, 680, 681, 684, 692, 736, 742]}, "(0, 0, ζ)": {"ζ = 0": [-170, -35, 0, 0, 0, 42, 61, 79, 79, 89, 104, 143, 161, 188, 194, 209, 209, 212, 221, 242, 272, 311, 315, 316, 328, 328, 346, 347, 352, 355, 360, 384, 386, 405, 418, 428, 431, 459, 473, 555, 624, 643, 654, 678, 697, 698, 745, 759], "ζ = 1/4*": [-51, 33, 47, 47, 67, 74, 75, 100, 110, 119, 130, 151, 180, 191, 195, 208, 220, 221, 245, 262, 272, 286, 324, 327, 340, 341, 342, 351, 360, 361, 367, 383, 397, 405, 420, 422, 427, 460, 475, 573, 626, 640, 660, 676, 693, 695, 748, 761], "ζ = 1/2": [-8, -8, 63, 63, 73, 73, 88, 88, 141, 141, 144, 144, 201, 201, 206, 206, 225, 225, 251, 251, 286, 286, 332, 332, 336, 336, 351, 351, 376, 376, 386, 386, 394, 394, 422, 422, 463, 463, 544, 544, 632, 632, 670, 670, 690, 690, 756, 756]}}, "density_of_states": {"bin_width_cm-1": 40, "percent_of_modes": [2, 7, 5, 6, 8, 8, 5, 7, 7, 9, 8, 3, 2, 1, 1, 1, 6, 5, 4, 0], "percent_imaginary": 2.1}, "mean_frequency_cm-1": null, "zero_point_energy_meV_per_atom": null, "vibrational_entropy_J_per_K_mol_atoms": null, "isochoric_heat_capacity_J_per_K_mol_atoms": null}, "ground_state": {"method": "r²SCAN+U", "program": "our DFT code", "energy_above_hull_meV_per_atom": 92, "magnetic_order": "ferromagnetic"}, "notes_on_the_results": {"notes": ["The imaginary modes weren't calculated again with more k-points, although too few can make one where the bands are steep.", "There are imaginary modes at 5 of the 6 wavevectors that were calculated. The lowest calculated mode is 214i cm⁻¹ at the zone-boundary point q = (1, 0, 0) ≡ (0, 1, 0). It has 97% of its kinetic energy on O, and moves the atoms mostly along c. O moves furthest. So the crystal, as calculated, would distort at 0 K, unless zero-point motion prevents it. Heat can make such a structure stable, which harmonic phonons can't show.", "The sums over the modes don't count as values, since they need every mode to be real. With every imaginary mode, which is 2.1% of all, taken as a real one of the same size, the sums over the zone give a mean frequency of 333 cm⁻¹, a zero-point energy of 62.0 meV per atom, and at 298 K an entropy of 22.7 and a heat capacity of 19.6 J/(K·mol of atoms). The lowest gap in the spectrum runs from 578 to 624 cm⁻¹.", "It's calculated as a metal, without LO–TO splitting, so if the real crystal has a gap, the top of each band of modes may be too low.", "The forces are those of its calculated ferromagnetic order at 0 K.", "The remaining notes are on the crystal's structure and ground state.", "The crystal comes out as a metal with its U, which suits insulators: a U favours moments, and an order of charges or orbitals that would open a gap can be missed."]}, "run_times": {"this_property": ["Our DFT code, r²SCAN+U single point, 122 runs (spin-polarised): from 29 s (16 atoms, 240 k-points) to 6.3 min (32 atoms, 120 k-points) on 16 vCPUs, summing to 4.5 h.", "phonopy, phonon spectrum and thermal properties from given force constants (16 atoms): 2 s on 4 vCPUs (AMD EPYC).", "phonopy, phonon density of states from given force constants (16 atoms): 1 s on 4 vCPUs (AMD EPYC).", "phonopy, phonon dispersion from given force constants (16 atoms): 2 s on 4 vCPUs (AMD EPYC).", "Together these used 73 vCPU-hours."]}}